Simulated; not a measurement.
{"series": "A molecule breaks one of a surface atom's bonds (the etchant: Cl₂; the proton's relay: none; the surface: Si(100)-(2×1), with one Cl on each dimer atom; the site: 1; the atom's end groups: Cl₃; the atom's bonds to the solid: 1; the earlier steps: 2 × Cl₂; the kind of bond: one to the solid)", "what_changes": "the atom's replaced neighbours", "about": "These values are gathered from the members' own records, and the series may have further members that aren't given here. A pair of members is compared in the methods that have both. The methods disagree on it if two put it in opposite orders, each by more than any stated margin, and it's otherwise too close to tell if one is within that margin. Signs are counted likewise. A percentage is null where the mean size is within the margin. Agreement between methods doesn't show that they're right.", "quantities": [{"quantity": "the reaction energy, in eV", "methods_and_checks": ["Plane-wave PAW DFT on slabs in the DFT code, with no zero-point terms. A learned potential proposed the structures, r²SCAN+rVV10 converged them, and any other method is a single point on those. Where 17 saddles from the same search were set against experiments, mostly for small molecules on silicon and metals, r²SCAN+rVV10's energy from the gas was off by 0.38 eV on average (70% of their mean size), and too low in 16. Against seven measured activation energies of eliminations from silanes, halodisilanes and germanes in the gas, r²SCAN+rVV10 with zero-point terms was off by 0.18 eV on average (8%), and missed our mark on the changes between like reactions (0.28 eV off, or about 100% of their mean size). On those molecules ωB97M-V (7%) and CCSD(T) (5%) met our marks. The highest step of one atom's removal didn't predict the measured activation energies of eight whole etches of Si and SiO₂, and missed our mark. Three of those, all by halogens or their atoms, had a stage for which no path to a stable product was found, and the other five were off by 0.8 eV on average (about 80%). RPBE has no dispersion term, so can put a state that dispersion binds, as it does a large adsorbed molecule, far too high. The methods' agreement is therefore also counted without it."], "members": [{"member": "1 Ge, bond to *Si (a back bond)", "note": "Its own record lists a doubt. A search for the etchant's first reaction there has a record of its own. Earlier steps left its group in a pit, and the value includes the relief of any strain there. Its layer is crowded, and the value includes that strain or its relief.", "r²SCAN+rVV10": -4.53, "HSE06-D3(BJ)": -4.2, "rev-vdW-DF2": -4.15, "RPBE": -5.31, "ωB97M-V": -4.28}, {"member": "2 Ge, bond to *Ge (a back bond)", "note": "Its own record lists a doubt. A search for the etchant's first reaction there has a record of its own. Earlier steps left its group in a pit, and the value includes the relief of any strain there. Its layer is crowded, and the value includes that strain or its relief.", "r²SCAN+rVV10": -4.07, "HSE06-D3(BJ)": -3.74, "rev-vdW-DF2": -3.67, "RPBE": -4.79, "ωB97M-V": -3.82}, {"member": "3 Ge, bond to *Ge (a back bond)", "note": "Its own record lists a doubt. A search for the etchant's first reaction there has a record of its own. Earlier steps left its group in a pit, and the value includes the relief of any strain there. Its layer is crowded, and the value includes that strain or its relief.", "r²SCAN+rVV10": -4.04, "HSE06-D3(BJ)": -3.75, "rev-vdW-DF2": -3.66, "RPBE": -4.79, "ωB97M-V": -3.85}, {"member": "none, bond to *Si (a back bond)", "note": "Its own record lists a doubt. A search for the etchant's first reaction there has a record of its own. Earlier steps left its group in a pit, and the value includes the relief of any strain there. Its layer is crowded, and the value includes that strain or its relief.", "r²SCAN+rVV10": -4.52, "HSE06-D3(BJ)": -4.21, "rev-vdW-DF2": -4.13, "RPBE": -5.25, "ωB97M-V": -4.33}], "agreement": {"margin": 0.03, "all methods but RPBE": {"on_each_member's_sign": {"agree": 4, "disagree": 0}, "on_each_pair's_order": {"agree": 4, "disagree": 0, "too_close_to_tell": 2}}, "all methods": {"on_each_member's_sign": {"agree": 4, "disagree": 0}, "on_each_pair's_order": {"agree": 4, "disagree": 1, "too_close_to_tell": 1}}, "HSE06-D3(BJ) against r²SCAN+rVV10": {"on_each_member's_sign": {"agree": 4, "disagree": 0}, "on_each_pair's_order": {"agree": 4, "disagree": 0, "too_close_to_tell": 2}, "mean_difference": 0.315, "mean_absolute_difference_as_percent_of_the_mean_size": 7.3, "mean_absolute_difference_in_changes_between_members_as_percent_of_their_mean_size": 7.3}, "rev-vdW-DF2 against r²SCAN+rVV10": {"on_each_member's_sign": {"agree": 4, "disagree": 0}, "on_each_pair's_order": {"agree": 4, "disagree": 0, "too_close_to_tell": 2}, "mean_difference": 0.387, "mean_absolute_difference_as_percent_of_the_mean_size": 9.0, "mean_absolute_difference_in_changes_between_members_as_percent_of_their_mean_size": 3.6}, "ωB97M-V against r²SCAN+rVV10": {"on_each_member's_sign": {"agree": 4, "disagree": 0}, "on_each_pair's_order": {"agree": 4, "disagree": 0, "too_close_to_tell": 2}, "mean_difference": 0.22, "mean_absolute_difference_as_percent_of_the_mean_size": 5.1, "mean_absolute_difference_in_changes_between_members_as_percent_of_their_mean_size": 12.5}, "RPBE against r²SCAN+rVV10": {"on_each_member's_sign": {"agree": 4, "disagree": 0}, "on_each_pair's_order": {"agree": 4, "disagree": 0, "too_close_to_tell": 2}, "mean_difference": -0.745, "mean_absolute_difference_as_percent_of_the_mean_size": 17.4, "mean_absolute_difference_in_changes_between_members_as_percent_of_their_mean_size": 10.4}}}]}